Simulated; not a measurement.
{"formula": "Cd2Co3O8", "space_group": "P-1", "property": "orbital make-up of the electronic states", "method": {"name": "r²SCAN+U (U = 2.3 eV on Co), with Löwdin's projections of the states", "program": "our DFT code", "known_error": "In our tests on eleven compounds of Cr to Ni, VASP's U, which acts on other orbitals than our DFT code's, gave the d states 1 to 9 points more of the valence edge, in one made the lowest empty state another band's, and moved the d states' centre up by up to 0.4 eV and the anion's p down by up to 0.6 in the five where those were compared, while another choice of orbitals often changes a share by 10 to 60% of itself."}, "notes": ["Our DFT code projects the states on free atoms' orbitals, made orthogonal by Löwdin's method, and our own script averages over energy, so counts and shares are approximate.", "A shell's centre is the mean energy of the middle 80% of its filled states, over all its element's atoms, and its marks are the means around their 10% and 90% points. Its count includes its share of the bonds, so a formally empty shell has one too.", "What a shell has below the lowest energy that is counted, as in the 2s bands of N, O and F, is left out, so its count can be short.", "In our tests against measurement (in arXiv:1505.05245 and arXiv:2007.11150), r²SCAN put the d states of Zn and Cd 1.6 to 3.2 eV too high.", "Energies are from the valence-band top, and states are counted down to −12 eV, or −17 for Cd 4d. A shell may have gaps between its marks, so its centre is a mean and needn't be a level. Weight in a distant band can pull a mark far out, and the centre too.", "The U lowers the filled states of the shell that it acts on and raises the empty ones, so these figures depend on its size.", "The shares of the highest filled and the lowest empty state are means over any states that are degenerate with them. Those within 0.3 eV can differ, since a flatter band nearby can outweigh that state.", "The rest of the states lies in shells that aren't named, such as most elements' outer s, or in no orbital, as between the atoms. Most metals' empty p shells aren't projected on, so their neighbours' counts and shares take in part of that weight.", "The remaining notes are on the crystal's structure and ground state.", "In our tests on oxides, the gap in r²SCAN with a U missed measured ones by 0.5 eV on average, and was about as often too wide as too narrow.", "r²SCAN+U can choose the wrong magnetic order, or give one to a crystal that really has none.", "With a U, an order of the d orbitals can distort a crystal far more than it really does."], "caution": "The crystal's structure or ground state is in some doubt; see the notes after the results.", "values": {"filled_shells": {"Cd 4d": {"electrons_per_atom": 9.9, "centre_eV": -6.63, "lower_mark_eV": -7.2, "upper_mark_eV": -4.4}, "Co 3d": {"electrons_per_atom": 6.9, "centre_eV": -3.45, "lower_mark_eV": -6.0, "upper_mark_eV": -1.0}, "O 2p": {"electrons_per_atom": 5.0, "centre_eV": -3.09, "lower_mark_eV": -6.2, "upper_mark_eV": -0.7}}, "shares_within_0.3_eV_of_the_valence_band_top_percent": {"O 2p": 77, "Co 3d": 18, "Cd 4d": 4, "the rest": 1}, "shares_within_0.3_eV_of_the_conduction_band_bottom_percent": {"Co 3d": 71, "O 2p": 25, "the rest": 4}, "shares_of_the_highest_filled_state_percent": {"O 2p": 79, "Co 3d": 16, "Cd 4d": 5, "the rest": 1}, "shares_of_the_lowest_empty_state_percent": {"Co 3d": 67, "O 2p": 25, "Cd 4d": 1, "the rest": 8}, "other_spins_edge_below_the_valence_band_top_eV": 0.08, "other_spins_edge_above_the_conduction_band_bottom_eV": 0.02, "top_and_bottom_have_opposite_spins": true}, "structure": {"cell": {"a": 4.875, "b": 5.705, "c": 6.049, "alpha": 62.59, "beta": 72.63, "gamma": 89.78}, "sites": [["Cd", "2i", 0.17, 0.7166, 0.5563], ["Co", "1a", 0, 0, 0], ["Co", "2i", 0.4935, 0.2563, 0.9992], ["O", "2i", 0.1081, 0.6806, 0.1973], ["O", "2i", 0.1123, 0.1238, 0.201], ["O", "2i", 0.407, 0.0914, 0.8053], ["O", "2i", 0.4601, 0.5924, 0.7938]], "relaxed_in": "r²SCAN+U (U = 2.3 eV on Co)", "starting_structure": "a calculated one, made by putting other elements into a structure from the Materials Project or the Crystallography Open Database and relaxing it with the learned potential PET-OMat"}, "ground_state": {"method": "r²SCAN+U", "program": "our DFT code", "energy_above_hull_meV_per_atom": 36, "magnetic_order": "ferrimagnetic", "kind_of_order_is_decided_in_this_method": false}, "notes_on_the_results": {"notes": ["The remaining notes are on the crystal's structure and ground state.", "The crystal's relaxation began in space group C2/m with 13 atoms in the primitive cell, and didn't keep that symmetry.", "The magnetic order is undecided, since the lowest states are too close to rank with confidence.", "The electrons with a U may settle in several states, and this is the lowest that a search found in this cell."]}, "run_times": {"this_property": ["Our DFT code, r²SCAN+U single point with density of states (13 atoms, 150 k-points, 1,452-point k-mesh for the density of states, spin-polarised): 6.1 min on 16 vCPUs (Intel Xeon)."]}}